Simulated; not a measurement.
{"formula": "La4NiGe3", "space_group": "Pmm2", "property": "magnetic ordering temperature, exchange couplings and magnons", "method": {"name": "r²SCAN linear response, with a classical Monte Carlo", "program": "The DFT code and UppASD 6.0.2"}, "notes": ["The spins are turned slightly, with all the electrons free to relax, and the energy is mapped on E = −Σ J e·e over pairs of unit vectors, so a positive J favours parallel spins.", "The response is on a k-mesh of 240 points, with 172 empty bands and a smearing of 0.1 eV.", "The model leaves out anisotropy, which can hold a collinear order against a small gain.", "The Curie–Weiss temperature is much rougher than an ordering temperature, and can have the wrong sign where couplings compete.", "A coupling's neighbours are the number of such pairs that an atom of its first site has, on average.", "An element's sites are numbered as they come in the structure."], "caution": "Some of these results are doubtful; see the notes after them.", "values": {"neel_temperature_K": null, "mean_field_temperature_K": null, "curie_weiss_temperature_K": 84, "model_keeps_the_order": false, "magnon_bandwidth_meV": null, "mean_spins_with_what_they_induce_μB": {"La1": 0.61, "La2": 0.29, "La3": 0.44}, "chief_couplings": [{"pair": "La1–La3", "distance_Å": 3.87, "neighbours": 2, "spins": "opposed", "J_meV": -0.69}, {"pair": "La2–La3", "distance_Å": 3.96, "neighbours": 4, "spins": "parallel", "J_meV": 6.4}, {"pair": "La1–La1", "distance_Å": 4.19, "neighbours": 2, "spins": "parallel", "J_meV": 0.86}, {"pair": "La1–La1", "distance_Å": 4.45, "neighbours": 2, "spins": "parallel", "J_meV": 2.83}, {"pair": "La2–La2", "distance_Å": 4.19, "neighbours": 2, "spins": "parallel", "J_meV": 2.34}, {"pair": "La2–La2", "distance_Å": 4.45, "neighbours": 2, "spins": "parallel", "J_meV": 1.65}, {"pair": "La3–La3", "distance_Å": 4.19, "neighbours": 2, "spins": "parallel", "J_meV": 4.81}, {"pair": "La3–La3", "distance_Å": 4.45, "neighbours": 2, "spins": "parallel", "J_meV": 3.53}, {"pair": "La1–La2", "distance_Å": 7.25, "neighbours": 4, "spins": "parallel", "J_meV": -0.51}]}, "structure": {"cell": {"a": 4.195, "b": 4.447, "c": 11.256}, "sites": [["La", "1a", 0, 0, 0], ["La", "1b", 0, 0.5, 0.4866], ["La", "1c", 0.5, 0, 0.7107], ["La", "1d", 0.5, 0.5, 0.2181], ["Ni", "1a", 0, 0, 0.2947], ["Ge", "1b", 0, 0.5, 0.7781], ["Ge", "1c", 0.5, 0, 0.4139], ["Ge", "1d", 0.5, 0.5, 0.9297]], "relaxed_in": "r²SCAN", "starting_structure": "a calculated one from the Alexandria database"}, "ground_state": {"method": "r²SCAN", "program": "dft", "energy_above_hull_meV_per_atom": 128, "magnetic_order": "antiferromagnetic", "kind_of_order_is_decided_in_this_method": false}, "notes_on_the_results": {"notes": ["No d or f shell in it has a moment of over 0.25 μB, so the model takes the atoms with the largest moments for its spins. Such moments needn't act as rigid spins, so its temperatures may be far off.", "In this calculation it is a metal.", "All of one atom's couplings add up to: La1 +15.3, La2 +38.2, La3 +55.9 meV. In such a sum each counts as positive where it favours this order. The model fades them out between 7 and 14 Å, and each sum is of the faded ones, though the chief couplings are given whole. In the model, parallel spins lie 3.6 meV per spin above this order, with the structure held.", "Cooled in UppASD, the model ends in another collinear order, 0.20 meV per spin below this order. That gain is 1.1% of the cooled state's energy. In that state the La1–La2 pairs at 5.91 Å that are parallel in this order have a mean cosine of −1.00, and the La1–La2 pairs at 7.25 Å that are parallel in this order have a mean cosine of −1.00.", "In a classical Monte Carlo (UppASD) the cooled state orders at 103 K, against 177 K in mean field. Since that state isn't the collinear order that was calculated, neither of its temperatures is given as a value. Couplings from small turns may not hold so far from the calculated order, so they suggest only that turning some spins would lower it. In one direction its order has next to no stiffness, since its layers or chains are hardly coupled or since couplings cancel, and a lone layer or chain of such spins never quite orders. So the Monte Carlo's figure is only an estimate: the temperature at which the order spreads across the finite sample that was simulated, or across one of its layers. Whether and where the real crystal orders would depend on its anisotropy and on quantum fluctuations, which are left out.", "The remaining notes are on the crystal's structure and ground state.", "The magnetic order is undecided, since the lowest states are too close to rank with confidence. DFT often gives a metal weak moments that the real one lacks, so this one's may not be real."]}, "run_times": {"this_property": ["r²SCAN single point (16 atoms, 36 k-points, spin-polarised, light settings): 25 s on 4 vCPUs (AMD EPYC).", "r²SCAN single point with exchange couplings (16 atoms, 240 k-points, spin-polarised): 75 min on 32 vCPUs (Intel Xeon).", "UppASD, classical Heisenberg Monte Carlo temperature scan with the model's ground state (6 spins and 490 couplings per cell, supercells of some thousands of spins): 1.8 min on 16 vCPUs (AMD EPYC).", "Together these used 41 vCPU-hours."]}}